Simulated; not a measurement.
{"formula": "Bi3BO6", "space_group": "Pnma", "property": "refractive index and optical absorption", "method": {"name": "r²SCAN with spin–orbit coupling, by independent particles, with the shift that would give HSE06's gap without the coupling, and without excitons, local fields or phonons", "program": "dft", "known_error": "In our tests it missed 15 measured gaps of compounds of Tl, Pb or Bi by 0.4 eV on average, mostly too low, and eight refractive indices were 4% too high."}, "notes": ["Each transition is smeared by 0.1 eV, which limits how well an onset is placed.", "Local fields, which are strong in a molecule or a molecular ion, would lower the index most along its bonds, and can halve the birefringence.", "The remaining notes are on the crystal's structure and ground state.", "With spin–orbit coupling a gap in r²SCAN is usually too narrow, so it needn't be nearer the real one than the gap without."], "caution": "The crystal's structure or ground state is in some doubt; see the notes after the results.", "values": {"refractive_index_at_long_wavelengths": 2.36, "electronic_permittivity": 5.55, "refractive_index_at_589_nm": 2.5, "refractive_index_at_589_nm_by_polarisation": {"along a": 2.47, "along b": 2.58, "along c": 2.45}, "birefringence_at_long_wavelengths": 0.105, "birefringence_at_589_nm": 0.133, "abbe_number": 11, "onset_of_direct_absorption_at_1_per_μm_eV": 3.08, "onset_above_band_gap_eV": 0.27, "onset_of_direct_absorption_at_10_per_μm_eV": 3.39, "direct_absorption_at_589_nm_per_μm": 0, "efficiency_of_an_ideal_solar_cell_0.5_μm_thick_by_direct_absorption_percent": 3.8}, "structure": {"cell": {"a": 13.12, "b": 9.633, "c": 4.695}, "sites": [["Bi", "4c", 0.0663, 0.25, -0.0211], ["Bi", "8d", 0.1359, 0.5555, 0.5333], ["B", "4c", 0.3033, 0.25, 0.5775], ["O", "4c", 0.3026, 0.25, 0.2725], ["O", "4c", 0.4112, 0.25, 0.7189], ["O", "8d", 0.0363, 0.0951, 0.2718], ["O", "8d", 0.2578, 0.1198, 0.6907]], "relaxed_in": "r²SCAN", "starting_structure": "a calculated one from the Alexandria database"}, "ground_state": {"method": "r²SCAN", "program": "dft", "energy_above_hull_meV_per_atom": 85, "magnetic_order": "none"}, "notes_on_the_results": {"notes": ["Every transition is moved up by 0.66 eV, which without the coupling would make the least direct gap 3.47 eV, as in HSE06. The coupling narrows r²SCAN's least direct gap by 0.53 eV, to 2.28 eV, which the shift makes 2.94 eV. It narrows r²SCAN's band gap by 0.43 eV, and the same change turns the 3.23 eV in HSE06 into 2.80 eV.", "Some polarisation reaches 1 per μm at 3.01 eV, and at 3.15 eV all of them do, a spread of 0.14 eV. By axis, it is first reached at 3.01 eV along a, 3.09 eV along b and 3.15 eV along c.", "Up to 10 eV, the mean ε₂, smoothed by 0.1 eV, has a peak of 6.4 at 6.1 eV.", "Sunlight (AM1.5G) offers 3.1 mA/cm² above the band gap of 2.80 eV, of which a film 500 nm thick on a mirror, with no reflection at its front, absorbs 1.6 by direct transitions. With only the radiative loss of a perfect absorber with that gap, a film's efficiency would be 3.8%.", "Without the coupling, by the same functional and shift, absorption would reach 1 per μm at 3.56 eV, which is 0.33 eV above its band gap of 3.23 eV; the index at 589 nm would be 2.39; the Abbe number would be 16.2; a film's efficiency would be 1.0%.", "The remaining notes are on the crystal's structure and ground state.", "The ground state's band edges weren't searched for again with spin–orbit coupling, so its gap with that may be too wide.", "Without spin–orbit coupling, a wide gap in r²SCAN of an oxide of Bi is typically within about 10% of the measured edge of absorption."]}, "run_times": {"this_property": ["r²SCAN single point (40 atoms, 16 k-points): 32 s on 4 vCPUs (Intel Xeon).", "HSE06 single point with band energies (40 atoms, 20 k-points, bands at 10 k-points): 85 s on 32 vCPUs (Intel Xeon).", "r²SCAN+SOC single point with band energies (40 atoms, 16 k-points, with a search for the band edges over many further k-points): 37 s on 16 vCPUs (Intel Xeon).", "r²SCAN+SOC single point with independent-particle optics (40 atoms, 20 k-points, 540-point k-mesh for the optics, 584 bands): 26 min on 16 vCPUs (Intel Xeon).", "r²SCAN single point with independent-particle optics, 2 runs (40 atoms, 292 bands): 81 s (36 k-points, 18-point k-mesh for the optics, k·p interpolation between the k-points) and 4.7 min (20 k-points, 540-point k-mesh for the optics) on 16 vCPUs (Intel Xeon).", "Together these used 9.5 vCPU-hours."]}}